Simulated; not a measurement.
{"formula": "As2O5", "space_group": "P2_12_12_1", "property": "relaxed structure and ground state", "method": {"name": "vdW-DF-cx", "program": "VASP 6.6.1", "in_general": "The crystal is relaxed with density functional theory in VASP, a plane-wave PAW code, using vdW-DF-cx, a nonlocal van der Waals functional, with spin. DFT starts from a learned potential's guess (PET-MAD or PET-OMat) where that lies near the starting structure, and from the starting structure too where the guess goes far. A few collinear magnetic orders are tried wherever a moment survives, and the relaxation keeps the starting symmetry unless such an order lowers it. All this is at 0 K, for perfectly ordered crystals, without zero-point energy, spin–orbit coupling or a Hubbard U. VASP gives the energies, forces and stresses, and our own optimiser moves the atoms and the cell, with the stress corrected for the finite cutoff."}, "structure": {"cell": {"a": 4.665, "b": 8.463, "c": 8.731}, "sites": [["As", "4a", 0.1129, 0.032, 0.2834], ["As", "4a", 0.1215, 0.6528, 0.9021], ["O", "4a", 0.0512, 0.0025, 0.4752], ["O", "4a", 0.0866, 0.3208, 0.5372], ["O", "4a", 0.1483, 0.1145, 0.7527], ["O", "4a", 0.1852, 0.5243, 0.3279], ["O", "4a", 0.2122, 0.2239, 0.2495]], "relaxed_in": "vdW-DF-cx", "starting_structure": "a measured one from the Crystallography Open Database", "before_relaxation": {"space_group": "P2_12_12_1", "cell": {"a": 4.626, "b": 8.45, "c": 8.646}, "sites": [["As", "4a", 0.116, 0.0326, 0.2836], ["As", "4a", 0.1216, 0.6525, 0.9015], ["O", "4a", 0.05, 0.0061, 0.4743], ["O", "4a", 0.0951, 0.3166, 0.5403], ["O", "4a", 0.1329, 0.1061, 0.7547], ["O", "4a", 0.1683, 0.5155, 0.3324], ["O", "4a", 0.2112, 0.2257, 0.251]]}}, "values": {"volume_Å3_per_atom": 12.31, "density_g_per_cm3": 4.43, "formation_energy_eV_per_atom": -1.167, "band_gap_eV": 1.92, "least_direct_gap_eV": 1.92, "magnetic_order": "none"}, "measured": ["Measured at an unlisted temperature: a = 4.626 Å, b = 8.450 Å and c = 8.646 Å (Jansen, Angewandte Chemie, 1977; COD 9012846). The relaxed volume is 2.0% larger. In the measured cell, the relaxed fractional coordinates put every atom within 0.12 Å of its measured place."], "notes_on_the_results": {"notes": ["Relaxed As₂O₅: space group P2_12_12_1, 28 atoms in the primitive cell, 12.31 Å³ per atom, 4.43 g/cm³", "Neighbours: As1 has 4 O at 1.69 to 1.72 Å [AsO₄ tetrahedron, angles 99 to 119°]. As2 has 6 O at 1.80 to 1.88 Å [AsO₆ octahedron, angles 82 to 98°]. O1, O2, O3, O4 and O5 have 2 As at 1.69 to 1.88 Å (121 to 134° apart).", "Formation energy: −1.167 eV per atom, from grey As (space group R-3m) and O₂ molecules.", "Magnetism: no moments survive from a start with parallel spins.", "Band gap (vdW-DF-cx): 1.92 eV, direct, at Γ. The valence bands are as high at a point near k = (0, 0.25, 0), to within 0.01 eV. Here k is in the reciprocal axes of the conventional cell."]}, "run_times": {"this_calculation": ["VASP, vdW-DF-cx single point, 2 runs (28 atoms): 87 s (16 k-points, spin-polarised, light settings) and 2.1 min (60 k-points) on 32 vCPUs.", "The learned potential PET-OMat, finite-difference Hessian to precondition DFT's relaxation (28 atoms): 17 s on 4 vCPUs (AMD EPYC).", "VASP, vdW-DF-cx relaxation (28 atoms, 16 k-points, 4 steps): 4.5 min on 32 vCPUs (Intel Xeon).", "VASP, vdW-DF-cx single point with band energies (28 atoms, 45 k-points, bands at 65 k-points): 4.5 min on 32 vCPUs (AMD EPYC).", "Together these used 6.7 vCPU-hours."]}}